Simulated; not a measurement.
{"formula": "TiTaW", "space_group": "P3m1", "property": "relaxed structure and formation energy", "method": {"name": "r²SCAN", "program": "dft", "known_error": "On alloys and other crystals with few anions or none in our tests, it missed measured formation enthalpies by 0.05 eV per atom and volumes by 1.5% on average. Its competing phases and elements may have used any of our builds. Put on one zero, their energies agreed within 0.13 meV per atom in nine of ten, but about one magnetic run in fifty ended in another state."}, "notes": ["A learned potential took the relaxation's first steps, and DFT finished it. No distortion of lower symmetry was looked for, except any that an order of spins or orbitals brings, so the crystal may be unstable against one.", "The values with spin–orbit coupling rest on a further run, with no atom moved. All the others leave it out.", "The hull is built from a list of measured and predicted phases of these elements, in the same method. Most of those were relaxed by a learned potential and then loosely by DFT, which in a few left the potential's cell as it was.", "In our tests the cohesive energies of 22 transition metals missed by 0.4 eV per atom on average, and a compound carries its elements' errors in proportion.", "The states at the Fermi level are averaged over about 0.1 eV.", "The formation energy is relative to ω-Ti (lower in r²SCAN than its usual form), bcc Ta and bcc W.", "Our list of phases has no other structure of this formula, so none was compared."], "values": {"formation_energy_eV_per_atom": -0.029, "energy_above_hull_meV_per_atom": 42, "cohesive_energy_eV_per_atom": 6.9, "band_gap_eV": 0.0, "states_at_fermi_level_per_eV_per_atom": 0.96, "unenhanced_sommerfeld_coefficient_mJ_per_K2_per_mol_of_atoms": 2.26, "density_g_per_cm3": 13.61, "volume_Å3_per_atom": 16.78, "magnetic_order": "none", "formation_energy_with_spin_orbit_eV_per_atom": -0.022, "band_gap_with_spin_orbit_eV": 0.0, "states_at_fermi_level_with_spin_orbit_per_eV_per_atom": 0.96, "dimensions_of_bonding": 3, "is_polar": true, "nearest_neighbours_Å": {"Ta–W": 2.75, "Ti–W": 2.76}, "neighbours": {"Ti": "6 W (3 at 2.76 and 3 at 3.26 Å), 2 Ti at 2.83 Å and 6 Ta (3 at 2.84 and 3 at 3.13 Å)", "Ta": "6 W (3 at 2.75 and 3 at 3.29 Å), 2 Ta at 2.83 Å and 6 Ti (3 at 2.84 and 3 at 3.13 Å)", "W": "6 Ta (3 at 2.75 and 3 at 3.29 Å), 6 Ti (3 at 2.76 and 3 at 3.26 Å) and 2 W at 2.83 Å"}, "lowest_mixture_of_other_formulas": [{"formula": "TaW", "space_group": "Imma", "share_of_atoms": 0.667, "formation_energy_eV_per_atom": -0.107, "structure_is_from": "OQMD"}, {"formula": "Ti", "share_of_atoms": 0.333}], "energy_above_that_mixture_meV_per_atom": 42}, "structure": {"cell": {"a": 4.533, "c": 2.83}, "sites": [["Ti", "1a", 0, 0, 0], ["Ta", "1b", "1/3", "2/3", 0.3926], ["W", "1c", "2/3", "1/3", 0.6864]], "relaxed_in": "r²SCAN", "before_relaxation": {"source": "a calculated one from the Alexandria database", "space_group": "P3m1", "cell": {"a": 4.551, "c": 2.837}, "sites": [["Ti", "1a", 0, 0, 0], ["Ta", "1b", "1/3", "2/3", 0.3878], ["W", "1c", "2/3", "1/3", 0.6855]]}}, "notes_on_the_results": {"notes": ["No lower state came from starting with parallel or opposed spins."]}, "run_times": {"relaxation_and_ground_state": ["The learned potential PET-MAD, first guess at the structure, which DFT may not use (3 atoms): 14 s on 4 vCPUs (Intel Xeon).", "r²SCAN single point, 14 runs: from 4 s (3 atoms, 832 k-points, light settings) to 24 s (6 atoms, 448 k-points, spin-polarised, light settings) on 4 vCPUs, summing to 2.7 min.", "r²SCAN single point (6 atoms, 512 k-points, spin-polarised, light settings): 12 s on 16 vCPUs (AMD EPYC).", "r²SCAN relaxation (3 atoms, 832 k-points, 6 steps): 23 s on 4 vCPUs (Intel Xeon).", "r²SCAN relaxation (3 atoms, 4,608 k-points, 7 steps): 14 s on 16 vCPUs (AMD EPYC).", "r²SCAN single point with band energies (3 atoms, 1,050 k-points, bands at 449 k-points): 10 s on 4 vCPUs (AMD EPYC).", "r²SCAN single point with density of states (3 atoms, 3,087 k-points): 21 s on 4 vCPUs (Intel Xeon).", "r²SCAN+SOC single point with density of states (3 atoms, 3,087 k-points): 12 s on 16 vCPUs (AMD EPYC).", "Together these used 25 vCPU-minutes."]}}